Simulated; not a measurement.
{"formula": "CaTi4O8", "space_group": "P-1", "property": "vacancy", "of": {"defect": "Ti vacancy", "charge": 0}, "method": {"name": "r²SCAN+U (U = 1.4 eV on Ti) supercell, relaxed in a fixed cell", "program": "dft", "known_error": ""}, "notes": ["Only the neutral defect was calculated, though in a crystal with a gap a charged one may cost less.", "An element's sites are numbered in the order in which the structure lists them.", "The remaining notes are on the crystal's structure and ground state.", "r²SCAN+U can choose the wrong magnetic order, or give one to a crystal that really has none.", "A U can give moments to a compound with one d electron that really has none, as it does the metal SrVO₃, and VO₂, whose ions really pair.", "With a U, an order of the d orbitals can distort a crystal far more than it really does."], "structure": {"cell": {"a": 5.997, "b": 6.018, "c": 6.263, "alpha": 61.53, "beta": 77.96, "gamma": 60.61}, "sites": [["Ca", "1a", 0, 0, 0], ["Ti", "2i", 0.0105, 0.7138, 0.5636], ["Ti", "2i", 0.4983, 0.2478, 0.5059], ["O", "2i", 0.1543, 0.3153, 0.695], ["O", "2i", 0.1563, 0.8399, 0.6918], ["O", "2i", 0.303, 0.6902, 0.3324], ["O", "2i", 0.32, 0.1929, 0.3149]], "relaxed_in": "r²SCAN+U (U = 1.4 eV on Ti)", "starting_structure": "a calculated one from the Alexandria database"}, "values": {"formation_energy_with_its_atom_put_in_its_element_eV": null, "element_as": null, "change_of_net_moment_muB": null}, "ground_state": {"method": "r²SCAN+U", "program": "dft", "energy_above_hull_meV_per_atom": 76, "magnetic_order": "antiferromagnetic"}, "notes_on_the_results": {"notes": ["Its energy isn't settled. It changes how the orbitals are filled over 5.1 Å away, so the supercell has left the crystal's state. In a supercell of 104 atoms that repeats every 12.0 Å, the calculation gave 2.23 eV for the vacancy on Ti1, against Ti's fitted energy. A lone vacancy's energy in this crystal may be very different, so nothing here counts as a value. A learned potential (PET-OMat) gave DFT its first guess. Five further starting structures for DFT, on one of the sites, had a new bond or two between the vacancy's anions, or one anion moved into the empty site. One of the first kind gave the lowest form, though those anions moved apart again. Such a starting structure might lower another site too.", "The remaining notes are on the crystal's structure and ground state.", "The crystal's relaxation began in space group C2/m with 13 atoms in the primitive cell, and didn't keep that symmetry.", "Against the structure on which the magnetic orders were first compared, the lowest one's relaxation shifts atoms by up to 0.07 Å."]}, "run_times": {"this_property": ["The learned potential PET-OMat, relaxations of a supercell with a vacancy (103 atoms, 4 defect positions): 4.5 min on 16 vCPUs (AMD EPYC).", "r²SCAN+U relaxation in a fixed cell, 29 runs (8 k-points, spin-polarised): from 3.6 min (103 atoms, 7 steps) to 20 min (103 atoms, 23 steps) on 16 vCPUs (AMD EPYC), summing to 4.8 h.", "r²SCAN+U single point, 8 runs (spin-polarised): from 20 s (26 atoms, 32 k-points) to 4.9 min (103 atoms, 3×3×3 k-mesh) on 16 vCPUs (AMD EPYC), summing to 27 min.", "r²SCAN+U relaxation in a fixed cell, with its SCF unconverged (103 atoms, 8 k-points, spin-polarised, 2 steps): 46 min on 16 vCPUs (AMD EPYC).", "Together these used 98 vCPU-hours.", "Its runs, timed or not, include those on the perfect crystal, but not any shared ones behind its element's energy."]}}